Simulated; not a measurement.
{"formula": "Cu3NbSe4", "space_group": "P-43m", "property": "relaxed structure and ground state", "method": {"name": "optB88-vdW", "program": "VASP 6.6.1", "in_general": "The crystal is relaxed with density functional theory in VASP, a plane-wave PAW code, using optB88-vdW, a nonlocal van der Waals functional, with spin. DFT starts from a learned potential's guess (PET-MAD or PET-OMat) where that lies near the starting structure, and from the starting structure too where the guess goes far. A few collinear magnetic orders are tried wherever a moment survives, and the relaxation keeps the starting symmetry unless such an order lowers it. All this is at 0 K, for perfectly ordered crystals, without zero-point energy, spin–orbit coupling or a Hubbard U. VASP gives the energies, forces and stresses, and our own optimiser moves the atoms and the cell, with the stress corrected for the finite cutoff."}, "values": {"volume_Å3_per_atom": 22.91, "density_g_per_cm3": 5.43, "formation_energy_eV_per_atom": -0.504, "band_gap_eV": 1.33, "least_direct_gap_eV": 1.75, "magnetic_order": "none"}, "structure": {"cell": {"a": 5.68}, "sites": [["Cu", "3c", 0, 0.5, 0.5], ["Nb", "1b", 0.5, 0.5, 0.5], ["Se", "4e", 0.2483, 0.2483, 0.2483]], "relaxed_in": "optB88-vdW", "starting_structure": "a calculated one from the Materials Project", "before_relaxation": {"space_group": "P-43m", "cell": {"a": 5.665}, "sites": [["Cu", "3c", 0, 0.5, 0.5], ["Nb", "1b", 0.5, 0.5, 0.5], ["Se", "4e", 0.2499, 0.2499, 0.2499]]}}, "notes_on_the_results": {"notes": ["Relaxed Cu₃NbSe₄: space group P-43m, 8 atoms in the primitive cell, 22.91 Å³ per atom, 5.43 g/cm³", "Neighbours: Cu has 4 Se at 2.47 Å and 2 Nb at 2.84 Å [CuSe₄ tetrahedron]. Nb has 4 Se at 2.48 Å and 6 Cu at 2.84 Å [NbSe₄ tetrahedron]. Se has 3 Cu at 2.47 Å and 1 Nb at 2.48 Å.", "Formation energy: −0.504 eV per atom, from fcc Cu (space group Fm-3m), bcc Nb (space group Im-3m) and trigonal Se (space group P3_121).", "Magnetism: no moments survive from a start with parallel spins.", "Band gap (optB88-vdW): 1.33 eV, indirect, from R to X. The least direct gap is 1.75 eV, at X."]}, "run_times": {"this_calculation": ["VASP, optB88-vdW single point, 2 runs (8 atoms): 24 s (108 k-points) and 44 s (32 k-points, spin-polarised, light settings) on 16 vCPUs (AMD EPYC).", "The learned potential PET-OMat, finite-difference Hessian to precondition DFT's relaxation (8 atoms): 10 s on 4 vCPUs (AMD EPYC).", "VASP, optB88-vdW relaxation (8 atoms, 32 k-points, 3 steps): 62 s on 16 vCPUs (AMD EPYC).", "VASP, optB88-vdW single point with band energies (8 atoms, 54 k-points, bands at 48 k-points): 53 s on 16 vCPUs (AMD EPYC).", "Together these used 49 vCPU-minutes."]}}